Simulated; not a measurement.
{"subject": "A step of wet etching: the Si–Ge bond of SiH(GeH₃)(OH)–GeH₃, attacked in water by H₂SO₅, as an oxidant, with 3 further water molecules", "context": "The cluster is a free molecule that stands for one site of SiGe, with no lattice to hold it. The etchant is met in sulfuric acid with H₂O₂. Clusters and etchants are crossed systematically, so this needn't be a workable etch, and one step's rate isn't a film's etch rate.", "cluster_smiles": "O[SiH:1]([GeH3])[GeH3:2]", "etchant_smiles": "[OH:3][O:4]S(O)(=O)=O", "numbered_atoms": "1 is the centre, 2 leaves it, and 3 or an atom like it attacks, and parts from 4. Protons on N, O, S and halogens are free to move, so the names are of the starting forms.", "total_charge": 0, "method": {"search": "A learned potential (OrbMol-v2), with a correction for the solvent that we fitted to DFT, searched at random for the complexes, intermediates and saddles, with protons passing directly or by way of the other molecules. It kept only paths on which the named etchant breaks the named bond, though a water may bind the centre too, and which leave the cluster's other bonds whole. So an attack by another of the molecules, on another bond or on a capping group may be faster. Most of that search ran on a quicker network that we taught to copy the potential, which then refined the lowest. All structures are closed shells, so no path by way of radicals, or of the solid's own electrons and holes, was searched.", "structures_and_vibrations": "B3LYP-D4 in PySCF, in a C-PCM continuum of water with SMD's radii (but at least 2 Å for metals), then converged the lowest candidates, followed each saddle downhill to both its ends by relaxations in short steps, and gave the vibrations, by differences of its forces. Its basis is def2-SVP on H to F, and def2-TZVP on heavier atoms without the main groups' f functions, with diffuse functions on N, chalcogens and halogens. Every structure, vibration and energy here is from DFT or beyond. ", "energies": "Final energies are single points by PySCF, in the def2-TZVPD basis with density fitting, in SMD's continuum of water at 25 °C, with SMD18's radii for Br and I and at least 2 Å for each metal. Elements past Kr have def2's scalar-relativistic core potentials, and there is no other relativity, no spin–orbit coupling and no counterpoise correction. The second continuum is C-PCM, with 1.2 times the van der Waals radii (1.32 Å for H, and at least 2.4 Å for metals) and no surface tensions. The values in a vacuum are on the same structures. There most ions with two or more negative charges don't bind their last electrons, which only the basis holds in. CCSD(T) is a composite estimate of its basis limit in a vacuum, with ωB97M-V's solvation energy added: Hartree–Fock in quadruple zeta, MP2's correlation extrapolated from triple and quadruple zeta (both by PySCF), and Psi4's DLPNO-CCSD(T) less its local MP2 in triple zeta, with its normal cut-offs, but for a tight one on pairs and looser ones on triples. The bases are jun-cc-pV(n+d)Z for H, B to F and Al to Cl, cc-pwCVnZ for the d block, and aug-cc-pwCVnZ less its highest diffuse shell for the heavier p block, with core potentials from Cu on. The d block's outer cores and the heavier p block's d shells are correlated, and other cores are frozen. On 14 small reactions of ours, the local approximation was 0.014 eV (0.6% of their mean size) from canonical CCSD(T) on average, and at most 0.04 eV (3%), and bound every complex a little too weakly.", "charges_and_bond_orders": "Charges, Wiberg's bond orders (both in intrinsic atomic orbitals) and frontier levels are ωB97M-V's in SMD. Atoms are numbered by their lines in that point's own structure, and angles are in degrees.", "free_energies": "A free energy adds to each method's energy the zero-point and thermal terms of a rigid rotor and harmonic oscillator, with Grimme's free-rotor entropy for soft modes, at 1 mol/L. Each state is the lowest arrangement that was found for it, with no symmetry number or entropy of conformers, so values are for one bond. Changes of conformer and of hydrogen bonds, the moves of protons away from an intermediate's centre or within the reactants' and products' complexes, and a metal's uptake of water are all taken to be fast.", "barriers_and_rates": "The barrier is the largest rise in free energy along the path, from the separate reactants, their complex, or any intermediate that is reached before that rise's top. B3LYP-D4, with estimated thermal terms, judges which minima off the path are so reached. But where such a minimum seemed deep enough to raise the barrier, and its way in lay within about 30 kJ/mol of that top, ωB97M-V at 25 °C settles it for all methods. Every method's barrier is along the path that is lowest by ωB97M-V, which needn't be its own lowest. Rates are Eyring's, with no tunnelling or recrossing. The continuum is that of pure water at 25 °C at every temperature, which is a rough stand-in for a hot or concentrated bath, and its own entropy is counted in the energy. Bringing molecules together costs a gas's entropy here, so a barrier from the separate reactants probably grows too fast with temperature, by roughly 15 kJ/mol in 100 K, and these rates give no reliable activation energy."}, "known_errors": "These calculations missed their check against measurements, in every method. On 31 measured rates of molecules in water, ωB97M-V's barriers are 13 kJ/mol (17%) off on average, which is over a hundredfold in rate. It orders 49 of 53 clearly different pairs of molecules' rates rightly, but its differences are about as far off as the measured ones are large. Against 19 etch rates of Si, Ge and their compounds, each taken as one site's barrier, it's 27 kJ/mol (30%) off, and orders only 16 of 21 clear pairs rightly, so it doesn't predict selectivities. Its 22 activation energies are 30 kJ/mol (51%) too low on average. No molecule tested an oxidation, fluoride's attack on Si, or any bond of Si or Ge but Si–O, and nothing tested HfO₂, ZrO₂, a low-k film or any III–V compound but AlN. For bonds of Ge, ωB97M-V rightly makes SiGe slower than Si in TMAH, but with a barrier 40 kJ/mol (46%) too high. That of Ge in H₂O₂ is 57 (83%) too high, which wrongly makes it slower than Si there, though it really etches far faster. In our oxidations by peroxides, ωB97M-V is on average 14 kJ/mol (about 12% of the barrier) above CCSD(T) at 100 highest saddles whose O–O is over 1.7 Å, by up to 49, but on average level with it at 292 shorter ones. So a barrier with a long O–O is probably too high, and its choice between two mechanisms with unlike O–O lengths is unreliable. The products' complex is the lowest oxidised form that was found, which may lie further steps beyond the last saddle. In our own tests, three new searches in place of the one, with an earlier and less thorough way of following them up, moved 102 barriers by 4 kJ/mol (6%) on average, 13 of them by over 10, and by at most 26. Converging and vibrating the structures again in a triple-zeta basis on every atom moved 21 smaller cases' barriers by 1.2 kJ/mol (1.4%) on average, and by at most 4. The forces leave out the grid's response. Adding it, on a finer grid, moved 34 structures' free energies by 0.3 kJ/mol on average (0.4% of a typical barrier), and by at most 3.", "separate_reactants": {"about": "The zero of every level is the cluster alone at 1 mol/L, and the etchant together with its waters at 1 mol/L, each in the continuum. That leaves out the coming together of HSO₅⁻ and H₃O⁺ from a dilute bath, whose free energy is +20 kJ/mol by ωB97M-V at 1 mol/L, from three waters round each.", "cluster": {"centre": "Si2", "centre's_charge": 0.78, "centre's_neighbours": [{"atoms": "Si2–Ge4", "group": "GeH₃, which leaves", "length_ang": 2.397, "bond_order": 0.95, "charge": 0.18}, {"atoms": "Si2–O1", "group": "OH", "length_ang": 1.675, "bond_order": 0.74, "charge": -0.91, "hydrogen_bonds_accepted": 0, "angle_from_the_leaving_atom": 111}, {"atoms": "Si2–Ge3", "group": "GeH₃", "length_ang": 2.397, "bond_order": 0.95, "charge": 0.18, "angle_from_the_leaving_atom": 110}, {"atoms": "Si2–H6", "group": "H", "length_ang": 1.485, "bond_order": 0.93, "charge": -0.14, "angle_from_the_leaving_atom": 110}], "highest_filled_eV": -9.087, "lowest_empty_eV": 0.9}, "etchant_with_its_waters": {"molecules": "HSO₅⁻ + H₃O⁺ + 2 H₂O", "highest_filled_eV": -10.793}}, "mechanism": "oxidation in several steps", "lowest_path_found": [{"point": "the reactants' complex", "molecules": "HSO₅⁻ + Ge₂SiH₈O + H₃O⁺ + 2 H₂O", "free_energy_at_25_C_kJ_per_mol": {"ωB97M-V": 15.4, "PBE0-D3(BJ)": 10.7, "r²SCAN-D4": 13.4, "LC-ωPBE-D3(BJ)": 12.8, "ωB97M-V in C-PCM": 16.7}, "energy_without_thermal_terms_by_ωB97M-V_kJ_per_mol": -44.0, "centre": "Si2", "centre's_charge": 0.75, "centre's_neighbours": [{"atoms": "Si2–Ge4", "group": "GeH₃, which leaves", "length_ang": 2.399, "bond_order": 0.95, "charge": 0.18}, {"atoms": "Si2–O1", "group": "OH", "length_ang": 1.677, "bond_order": 0.73, "charge": -0.88, "hydrogen_bonds_accepted": 1, "angle_from_the_leaving_atom": 111}, {"atoms": "Si2–Ge3", "group": "GeH₃", "length_ang": 2.395, "bond_order": 0.96, "charge": 0.2, "angle_from_the_leaving_atom": 111}, {"atoms": "Si2–H15", "group": "H", "length_ang": 1.487, "bond_order": 0.92, "charge": -0.14, "angle_from_the_leaving_atom": 108}]}, {"point": "saddle 1", "what": "Between the two ends of its descents, Si2–O5 forms and H29 moves from O13 to O1.", "unstable_mode_per_cm": "34i", "that_mode_mostly_changes": ["Si2–O5"], "free_energy_at_25_C_kJ_per_mol": {"ωB97M-V": 62.3, "PBE0-D3(BJ)": 64.8, "r²SCAN-D4": 67.4, "LC-ωPBE-D3(BJ)": 59.6, "ωB97M-V in C-PCM": 80.5}, "energy_without_thermal_terms_by_ωB97M-V_kJ_per_mol": 15.1, "centre": "Si2", "centre's_charge": 0.71, "centre's_neighbours": [{"atoms": "Si2–Ge4", "group": "GeH₃, which leaves", "length_ang": 2.397, "bond_order": 0.98, "charge": 0.23}, {"atoms": "Si2–O1", "group": "OH", "length_ang": 1.721, "bond_order": 0.66, "charge": -0.8, "hydrogen_bonds_accepted": 1, "angle_from_the_leaving_atom": 103}, {"atoms": "Si2–Ge3", "group": "GeH₃", "length_ang": 2.4, "bond_order": 0.96, "charge": 0.21, "angle_from_the_leaving_atom": 116}, {"atoms": "Si2–O5", "group": "OH(O)", "length_ang": 3.41, "bond_order": 0, "charge": -0.43, "hydrogen_bonds_accepted": 0, "angle_from_the_leaving_atom": 80}, {"atoms": "Si2–H15", "group": "H", "length_ang": 1.482, "bond_order": 0.93, "charge": -0.13, "angle_from_the_leaving_atom": 113}], "other_changing_bonds": [{"atoms": "O1–H29", "length_ang": 1.352, "bond_order": 0.29}, {"atoms": "O13–H29", "length_ang": 1.095, "bond_order": 0.53}], "other_imaginary_modes_counted_as_real_per_cm": ["6i"]}, {"point": "intermediate 1", "what": "an adduct", "molecules": "Ge₂SiH₁₀SO₆ + 3 H₂O", "free_energy_at_25_C_kJ_per_mol": {"ωB97M-V": 52.8, "PBE0-D3(BJ)": 56.0, "r²SCAN-D4": 57.3, "LC-ωPBE-D3(BJ)": 51.0, "ωB97M-V in C-PCM": 61.0}, "energy_without_thermal_terms_by_ωB97M-V_kJ_per_mol": 2.7, "centre": "Si2", "centre's_charge": 0.65, "centre's_neighbours": [{"atoms": "Si2–Ge4", "group": "GeH₃, which leaves", "length_ang": 2.393, "bond_order": 0.98, "charge": 0.25}, {"atoms": "Si2–O1", "group": "OH₂", "length_ang": 1.882, "bond_order": 0.45, "charge": -0.7, "hydrogen_bonds_accepted": 0, "angle_from_the_leaving_atom": 95}, {"atoms": "Si2–Ge3", "group": "GeH₃", "length_ang": 2.397, "bond_order": 0.97, "charge": 0.23, "angle_from_the_leaving_atom": 119}, {"atoms": "Si2–O5", "group": "OH(O)", "length_ang": 2.226, "bond_order": 0.24, "charge": -0.38, "hydrogen_bonds_accepted": 0, "angle_from_the_leaving_atom": 89}, {"atoms": "Si2–H15", "group": "H", "length_ang": 1.476, "bond_order": 0.93, "charge": -0.12, "angle_from_the_leaving_atom": 120}]}, {"point": "saddle 2", "what": "Between the two ends of its descents, H22 moves from O5 to O11.", "unstable_mode_per_cm": "106i", "that_mode_mostly_changes": ["O11–H22", "O5–H22", "Si2–O5"], "free_energy_at_25_C_kJ_per_mol": {"ωB97M-V": 55.3, "PBE0-D3(BJ)": 57.2, "r²SCAN-D4": 56.3, "LC-ωPBE-D3(BJ)": 52.4, "ωB97M-V in C-PCM": 61.7}, "energy_without_thermal_terms_by_ωB97M-V_kJ_per_mol": 5.5, "centre": "Si2", "centre's_charge": 0.65, "centre's_neighbours": [{"atoms": "Si2–Ge4", "group": "GeH₃, which leaves", "length_ang": 2.396, "bond_order": 0.97, "charge": 0.22}, {"atoms": "Si2–O1", "group": "OH₂", "length_ang": 1.965, "bond_order": 0.39, "charge": -0.7, "hydrogen_bonds_accepted": 0, "angle_from_the_leaving_atom": 93}, {"atoms": "Si2–Ge3", "group": "GeH₃", "length_ang": 2.394, "bond_order": 0.98, "charge": 0.24, "angle_from_the_leaving_atom": 120}, {"atoms": "Si2–O5", "group": "OH(O)", "length_ang": 2.038, "bond_order": 0.33, "charge": -0.39, "hydrogen_bonds_accepted": 0, "angle_from_the_leaving_atom": 94}, {"atoms": "Si2–H15", "group": "H", "length_ang": 1.477, "bond_order": 0.92, "charge": -0.13, "angle_from_the_leaving_atom": 119}], "other_changing_bonds": [{"atoms": "O5–H22", "length_ang": 1.115, "bond_order": 0.52}, {"atoms": "O11–H22", "length_ang": 1.332, "bond_order": 0.32}]}, {"point": "intermediate 2", "what": "an adduct", "molecules": "Ge₂SiH₉SO₆⁻ + H₃O⁺ + 2 H₂O", "free_energy_at_25_C_kJ_per_mol": {"ωB97M-V": 44.0, "PBE0-D3(BJ)": 46.9, "r²SCAN-D4": 43.4, "LC-ωPBE-D3(BJ)": 45.2, "ωB97M-V in C-PCM": 49.2}, "energy_without_thermal_terms_by_ωB97M-V_kJ_per_mol": -4.3, "centre": "Si2", "centre's_charge": 0.68, "centre's_neighbours": [{"atoms": "Si2–Ge4", "group": "GeH₃, which leaves", "length_ang": 2.395, "bond_order": 0.96, "charge": 0.23}, {"atoms": "Si2–O1", "group": "OH₂", "length_ang": 2.428, "bond_order": 0.17, "charge": -0.76, "hydrogen_bonds_accepted": 0, "angle_from_the_leaving_atom": 83}, {"atoms": "Si2–Ge3", "group": "GeH₃", "length_ang": 2.394, "bond_order": 0.97, "charge": 0.23, "angle_from_the_leaving_atom": 119}, {"atoms": "Si2–O5", "group": "O(O)", "length_ang": 1.776, "bond_order": 0.56, "charge": -0.51, "hydrogen_bonds_accepted": 1, "angle_from_the_leaving_atom": 92}, {"atoms": "Si2–H15", "group": "H", "length_ang": 1.479, "bond_order": 0.92, "charge": -0.14, "angle_from_the_leaving_atom": 118}]}, {"point": "saddle 3", "what": "Between the two ends of its descents, Si2–O6 forms, Ge4–O5 forms, Si2–Ge4 breaks, O5–O6 breaks and H26 moves from O12 to O10.", "unstable_mode_per_cm": "491i", "that_mode_mostly_changes": ["O5–O6", "Ge4–O5"], "free_energy_at_25_C_kJ_per_mol": {"ωB97M-V": 93.2, "PBE0-D3(BJ)": 78.2, "r²SCAN-D4": 48.7, "LC-ωPBE-D3(BJ)": 109.7, "ωB97M-V in C-PCM": 103.8}, "energy_without_thermal_terms_by_ωB97M-V_kJ_per_mol": 44.1, "centre": "Si2", "centre's_charge": 0.81, "centre's_neighbours": [{"atoms": "Si2–Ge4", "group": "GeH₃, which leaves", "length_ang": 2.493, "bond_order": 0.72, "charge": 0.28}, {"atoms": "Si2–O1", "group": "OH₂", "length_ang": 2.03, "bond_order": 0.33, "charge": -0.71, "hydrogen_bonds_accepted": 0, "angle_from_the_leaving_atom": 87}, {"atoms": "Si2–Ge3", "group": "GeH₃", "length_ang": 2.393, "bond_order": 0.95, "charge": 0.21, "angle_from_the_leaving_atom": 118}, {"atoms": "Si2–O5", "group": "O(O)", "length_ang": 1.727, "bond_order": 0.62, "charge": -0.55, "hydrogen_bonds_accepted": 1, "angle_from_the_leaving_atom": 73}, {"atoms": "Si2–O6", "group": "O(O)(S)", "length_ang": 2.862, "bond_order": 0.07, "charge": -0.66, "hydrogen_bonds_accepted": 0, "angle_from_the_leaving_atom": 107}, {"atoms": "Si2–H15", "group": "H", "length_ang": 1.479, "bond_order": 0.91, "charge": -0.15, "angle_from_the_leaving_atom": 123}], "other_changing_bonds": [{"atoms": "Ge4–O5", "length_ang": 2.592, "bond_order": 0.17}, {"atoms": "O5–O6", "length_ang": 1.706, "bond_order": 0.67}, {"atoms": "O10–H26", "length_ang": 1.497, "bond_order": 0.2}, {"atoms": "O12–H26", "length_ang": 1.036, "bond_order": 0.62}]}, {"point": "the products' complex", "molecules": "Ge₂SiH₈O₂ + HSO₄⁻ + H₃O⁺ + 2 H₂O", "free_energy_at_25_C_kJ_per_mol": {"ωB97M-V": -447.0, "PBE0-D3(BJ)": -433.3, "r²SCAN-D4": -433.8, "LC-ωPBE-D3(BJ)": -448.2, "ωB97M-V in C-PCM": -438.9}, "energy_without_thermal_terms_by_ωB97M-V_kJ_per_mol": -512.4, "centre": "Si2", "centre's_charge": 1.24, "centre's_neighbours": [{"atoms": "Si2–Ge4", "group": "GeH₃(O), which leaves", "length_ang": 3.212, "bond_order": 0, "charge": 0.82}, {"atoms": "Si2–O1", "group": "OH", "length_ang": 1.665, "bond_order": 0.73, "charge": -0.87, "hydrogen_bonds_accepted": 1}, {"atoms": "Si2–Ge3", "group": "GeH₃", "length_ang": 2.386, "bond_order": 0.93, "charge": 0.17}, {"atoms": "Si2–O5", "group": "O(Ge)", "length_ang": 1.652, "bond_order": 0.74, "charge": -0.95, "hydrogen_bonds_accepted": 1}, {"atoms": "Si2–H15", "group": "H", "length_ang": 1.481, "bond_order": 0.89, "charge": -0.17}]}], "barrier": {"at_25_C_kJ_per_mol": {"ωB97M-V": 93.2, "PBE0-D3(BJ)": 78.2, "r²SCAN-D4": 67.4, "LC-ωPBE-D3(BJ)": 109.7, "ωB97M-V in C-PCM": 103.8}, "range_over_the_methods_kJ_per_mol": 42.3, "that_range_as_percent_of_ωB97M-V's_barrier": 45, "by_ωB97M-V_it_runs": "from the separate reactants to saddle 3", "its_parts_by_ωB97M-V_kJ_per_mol": {"energy_in_a_vacuum": 62.7, "the_continuum": -18.7, "zero_point_energy": -1.7, "thermal_enthalpy": 2.9, "minus_T_times_entropy": 47.9}, "the_same_rise_by_the_structures'_B3LYP-D4_kJ_per_mol": 68.3}, "rates": [{"celsius": 25, "barrier_by_ωB97M-V_kJ_per_mol": 93.2, "log10_of_the_rate_per_second_with_1_mol_per_L_of_etchant_with_its_parts_together": {"ωB97M-V": -3.5, "PBE0-D3(BJ)": -0.9, "r²SCAN-D4": 1.0, "LC-ωPBE-D3(BJ)": -6.4, "ωB97M-V in C-PCM": -5.4}}, {"celsius": 80, "barrier_by_ωB97M-V_kJ_per_mol": 103.0, "log10_of_the_rate_per_second_with_1_mol_per_L_of_etchant_with_its_parts_together": {"ωB97M-V": -2.4, "PBE0-D3(BJ)": -0.1, "r²SCAN-D4": 1.5, "LC-ωPBE-D3(BJ)": -4.8, "ωB97M-V in C-PCM": -3.9}}, {"celsius": 130, "barrier_by_ωB97M-V_kJ_per_mol": 111.8, "log10_of_the_rate_per_second_with_1_mol_per_L_of_etchant_with_its_parts_together": {"ωB97M-V": -1.6, "PBE0-D3(BJ)": 0.4, "r²SCAN-D4": 1.9, "LC-ωPBE-D3(BJ)": -3.7, "ωB97M-V in C-PCM": -2.9}}], "net_reaction": {"about": "That bond's reaction with the neutral reagent, between separate molecules in the continuum with no explicit water, each at 1 mol/L but for water, which is pure. The path's own products may differ from these, as by taking up water. Against eight measured equilibria, ωB97M-V's net reactions are 28 kJ/mol (109%) too favourable for the four in which HF replaces a borate's OH, and 6 (47%) off on average for the rest.", "smiles": "O=S(=O)(O)OO + O[SiH]([GeH3])[GeH3] >> O=S(=O)(O)O + O[SiH]([GeH3])[O][GeH3]", "free_energy_at_25_C_kJ_per_mol": {"ωB97M-V": -477.8, "PBE0-D3(BJ)": -455.3, "r²SCAN-D4": -459.1, "LC-ωPBE-D3(BJ)": -474.9, "CCSD(T)": -481.6, "ωB97M-V in C-PCM": -473.4}, "energy_without_thermal_terms_by_ωB97M-V_kJ_per_mol": -481.6}, "other_saddles_or_held_points": {"about": "These are the structures' own B3LYP-D4 energies, with no thermal terms, above the reactants' complex. None is on the paths above.", "list": [{"between": ["the reactants' complex", "a side reaction's product"], "is_a_saddle": false, "energy_kJ_per_mol": 76.5, "changing_bonds_ang": ["O–Si 3.37"]}, {"between": ["the reactants' complex", "the products' complex"], "is_a_saddle": true, "energy_kJ_per_mol": 76.6, "changing_bonds_ang": ["Si–Ge 2.49", "Si–O 2.25", "Ge–O 2.70", "O–O 1.70"]}, {"between": ["intermediate 2", "an adduct"], "is_a_saddle": true, "energy_kJ_per_mol": 84.6, "changing_bonds_ang": ["O–H 1.16", "O–H 1.25"]}, {"between": ["the products' complex", "an adduct"], "is_a_saddle": true, "energy_kJ_per_mol": 84.8, "changing_bonds_ang": ["Si–Ge 2.45", "Ge–O 2.72", "O–O 1.55", "O–H 1.54", "O–H 1.02"]}]}, "starts_in_the_search": 7734, "series": ["Si(GeH₃)–GeH₃, with H or OH on the centre, in which what changes is the number of OH groups on the centre", "SiH(GeH₃)(OH)–GeH₃ with each etchant"], "structures_ang": {"the separate cluster": ["O -0.888 0.195 2.021", "Si 0.234 -0.151 0.826", "Ge 0.859 1.815 -0.393", "Ge -0.575 -1.838 -0.672", "H -1.759 0.521 1.744", "H 1.406 -0.667 1.578", "H 1.937 1.473 -1.443", "H 1.424 2.909 0.540", "H -0.359 2.405 -1.136", "H -1.830 -1.343 -1.421", "H -0.950 -3.135 0.079", "H 0.502 -2.183 -1.724"], "the reactants' complex": ["O -1.749 0.009 1.187", "Si -0.623 0.467 2.342", "Ge 0.300 -1.442 3.456", "Ge 1.100 1.840 1.393", "O 2.080 -1.164 -1.272", "O 0.932 -1.290 -0.415", "S -0.096 -2.455 -0.994", "O -0.538 -1.981 -2.304", "O 0.643 -3.692 -1.046", "O -1.113 -2.378 0.043", "O 1.544 1.269 -2.374", "O -0.942 0.588 -2.765", "O -2.340 1.575 -0.934", "H -1.591 -0.857 0.741", "H -1.385 1.293 3.315", "H 1.270 -2.216 2.543", "H 1.086 -0.972 4.699", "H -0.807 -2.411 3.922", "H 0.573 2.612 0.163", "H 1.578 2.880 2.431", "H 2.329 1.023 0.950", "H 1.920 -0.276 -1.694", "H -3.288 1.501 -1.122", "H -1.545 0.999 -2.002", "H 1.665 1.991 -1.733", "H 0.000 0.938 -2.646", "H -0.875 -0.401 -2.606", "H 2.055 1.522 -3.161", "H -2.181 1.029 -0.119"], "saddle 1": ["O -3.342 0.072 0.820", "Si -1.679 -0.296 0.571", "Ge -0.434 1.667 1.167", "Ge -1.599 -0.918 -1.743", "O 1.381 -1.796 0.466", "O 1.429 -0.817 -0.587", "S 2.610 -1.192 -1.697", "O 3.871 -1.151 -0.963", "O 2.285 -2.508 -2.211", "O 2.405 -0.090 -2.616", "O 4.391 0.809 0.939", "O 2.484 -0.440 2.438", "O -4.906 0.897 -0.872", "H -3.658 0.267 1.718", "H -1.393 -1.432 1.478", "H -1.381 2.881 1.044", "H 0.056 1.591 2.629", "H 0.779 1.900 0.253", "H -3.048 -1.024 -2.271", "H -0.860 0.143 -2.575", "H -0.918 -2.284 -1.929", "H 1.793 -1.287 1.235", "H -4.705 0.431 -1.708", "H 4.120 1.679 0.610", "H 4.260 0.198 0.179", "H 3.171 0.101 1.972", "H 1.853 0.205 2.797", "H -4.762 1.849 -1.034", "H -4.202 0.548 -0.110"], "intermediate 1": ["O -3.136 -0.478 0.818", "Si -1.298 -0.497 0.411", "Ge -0.833 1.803 0.900", "Ge -1.613 -1.177 -1.862", "O 0.886 -0.863 0.183", "O 1.535 -0.068 -0.824", "S 2.614 -1.010 -1.703", "O 3.608 -1.459 -0.737", "O 1.838 -2.086 -2.277", "O 3.068 0.011 -2.623", "O 4.595 0.118 1.327", "O 2.095 -0.173 2.283", "O -4.555 1.118 -0.547", "H -3.399 -0.443 1.755", "H -1.024 -1.500 1.458", "H -2.149 2.605 0.854", "H -0.226 1.939 2.312", "H 0.151 2.406 -0.116", "H -3.102 -0.991 -2.218", "H -0.768 -0.322 -2.819", "H -1.242 -2.661 -2.038", "H 1.397 -0.589 1.060", "H -4.505 0.823 -1.472", "H 4.813 1.012 1.023", "H 4.373 -0.383 0.512", "H 3.034 0.023 2.017", "H 1.719 0.673 2.576", "H -4.132 1.993 -0.538", "H -3.742 0.175 0.285"], "saddle 2": ["O -2.664 0.362 1.677", "Si -0.905 -0.038 0.898", "Ge -0.897 -2.219 1.883", "Ge -1.704 0.243 -1.343", "O 1.051 -0.129 0.333", "O 1.350 -1.232 -0.543", "S 2.758 -2.004 -0.035", "O 2.527 -2.405 1.335", "O 2.769 -3.064 -1.019", "O 3.814 -1.012 -0.181", "O 1.725 1.828 -0.973", "O -3.461 2.748 1.092", "O 3.961 0.971 -2.103", "H -3.037 1.290 1.472", "H -0.397 1.147 1.620", "H -2.351 -2.548 2.280", "H -0.411 -3.290 0.894", "H -0.022 -2.256 3.149", "H -2.226 1.686 -1.523", "H -0.623 -0.022 -2.407", "H -2.887 -0.717 -1.581", "H 1.362 0.764 -0.257", "H 3.849 0.631 -3.005", "H 1.043 2.003 -1.642", "H 2.554 1.574 -1.480", "H -3.421 2.835 0.125", "H -4.381 2.956 1.326", "H 4.008 0.174 -1.530", "H -3.384 -0.278 1.538"], "intermediate 2": ["O 2.455 -2.212 -0.187", "Si 0.680 -0.559 -0.304", "Ge -0.583 -2.364 -1.241", "Ge 1.006 -0.466 2.067", "O -0.472 0.792 -0.263", "O -0.917 1.123 -1.616", "S -2.572 1.248 -1.652", "O -3.103 0.002 -1.152", "O -2.744 1.505 -3.064", "O -2.896 2.386 -0.786", "O 1.679 -4.272 1.425", "O -1.418 4.482 -0.429", "O 0.470 3.228 0.492", "H 3.270 -1.827 0.169", "H 1.729 0.016 -1.172", "H -1.753 -2.723 -0.303", "H -1.165 -1.979 -2.615", "H 0.282 -3.624 -1.430", "H 0.224 0.704 2.699", "H 0.513 -1.776 2.714", "H 2.501 -0.293 2.402", "H 0.516 3.297 1.460", "H 1.234 -3.837 2.171", "H 2.384 -4.799 1.833", "H 2.248 -2.980 0.404", "H -2.050 3.725 -0.658", "H -0.534 3.984 -0.001", "H 0.180 2.299 0.299", "H -1.165 4.919 -1.262"], "saddle 3": ["O 2.402 -1.984 0.025", "Si 0.929 -0.642 -0.361", "Ge -0.299 -2.331 -1.530", "Ge 0.617 -0.476 2.107", "O -0.234 0.606 -0.089", "O -0.846 1.270 -1.537", "S -2.428 1.306 -1.460", "O -2.924 -0.036 -1.219", "O -2.778 1.864 -2.760", "O -2.782 2.212 -0.341", "O 1.616 -4.154 1.243", "O -1.430 4.265 0.241", "O 0.713 3.081 0.628", "H 3.207 -1.640 0.450", "H 1.977 0.106 -1.089", "H -0.855 -1.791 -2.862", "H 0.594 -3.548 -1.845", "H -1.482 -2.817 -0.670", "H 0.041 -1.854 2.494", "H 2.040 -0.325 2.687", "H -0.284 0.627 2.679", "H 0.438 2.164 0.374", "H 1.143 -4.712 0.604", "H 0.937 -3.882 1.883", "H 2.141 -2.834 0.511", "H -2.025 3.471 -0.053", "H -0.462 3.836 0.397", "H 1.410 3.328 -0.001", "H -1.374 4.892 -0.503"], "the products' complex": ["O -0.864 -0.376 1.326", "Si 0.562 0.248 1.916", "Ge 1.763 -1.429 3.113", "Ge 2.054 2.365 0.016", "O 1.496 0.719 0.637", "O 1.885 -1.253 -1.069", "S 0.544 -1.527 -1.878", "O -0.466 -1.923 -0.876", "O 0.188 -0.275 -2.544", "O 0.895 -2.602 -2.781", "O -3.203 -1.466 -1.199", "O -1.330 1.883 -1.802", "O -2.771 0.779 -0.042", "H -0.763 -1.051 0.608", "H 0.167 1.426 2.723", "H 3.116 -0.879 3.609", "H 0.963 -1.926 4.335", "H 2.038 -2.635 2.191", "H 2.480 2.073 -1.423", "H 0.834 3.288 0.129", "H 3.211 2.782 0.931", "H 1.779 -0.472 -0.440", "H -3.060 -0.083 -0.528", "H -2.210 1.302 -0.747", "H -2.260 -1.745 -1.216", "H -0.766 2.583 -1.436", "H -0.720 1.145 -2.045", "H -3.474 -1.403 -2.129", "H -2.087 0.450 0.623"]}, "run_times": ["search by a learned potential (OrbMol-v2) plus a model of solvation (29 atoms): 871 s on 32 vCPUs (AMD EPYC).", "convergence of saddles, with the descents to their ends, by B3LYP-D4 in C-PCM water, in PySCF, 8 runs (29 atoms): 1,052 to 9,113 s each on 16 vCPUs (AMD EPYC, Intel Xeon).", "relaxation of the lowest candidates by B3LYP-D4 in C-PCM water, in PySCF, 6 runs (29 atoms): 167 to 1,642 s each on 16 vCPUs (AMD EPYC, Intel Xeon).", "vibrations by B3LYP-D4 in C-PCM water, in PySCF, 7 runs (29 atoms): 828 to 1,283 s each on 32 vCPUs (AMD EPYC, Intel Xeon).", "def2-TZVPD single points in PySCF, in four functionals in SMD water, and in ωB97M-V also in C-PCM and a vacuum, 10 runs (29 atoms): 830 to 1,341 s each on 8 vCPUs (AMD EPYC, Intel Xeon).", "search by a learned potential (OrbMol-v2) plus a model of solvation, 3 runs (12 to 17 atoms): 19 to 750 s each on 16 vCPUs (AMD EPYC).", "relaxation of the lowest candidates by B3LYP-D4 in C-PCM water, in PySCF, 4 runs (7 to 13 atoms): 51 to 210 s each on 4 vCPUs (AMD EPYC).", "vibrations by B3LYP-D4 in C-PCM water, in PySCF, 3 runs (7 to 12 atoms): 86 to 295 s each on 4 vCPUs (AMD EPYC).", "relaxation of the lowest candidates by B3LYP-D4 in C-PCM water, in PySCF (17 atoms): 199 s on 8 vCPUs (AMD EPYC).", "vibrations by B3LYP-D4 in C-PCM water, in PySCF, 2 runs (13 to 17 atoms): 136 to 281 s each on 16 vCPUs (AMD EPYC).", "search by a learned potential (OrbMol-v2) plus a model of solvation, 2 runs (7 to 8 atoms): 141 to 193 s each on 4 vCPUs (AMD EPYC).", "def2-TZVPD single points in PySCF, in four functionals in SMD water, and in ωB97M-V also in C-PCM and a vacuum, 5 runs (7 to 17 atoms): 83 to 347 s each on 4 vCPUs (AMD EPYC, Intel Xeon)."]}